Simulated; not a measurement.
{"film": "amorphous In–Ga–Zn oxide (In:Ga:Zn = 1:1:2)", "defect": "an oxygen vacancy", "method": "Plane-wave PAW DFT in VASP 6.6.1, with the potentials In_d, Ga_d_GW, Zn, O and H, at 450 eV, in a periodic amorphous cell of about 72 metal atoms, made self-consistent at the one k-point (¼, ¼, ¼). Each run begins with a rough one in PBEsol, which in a charged cell gives a BRMIX warning, as it starts from neutral atoms. Every run is a single point at a structure that r²SCAN relaxed in our DFT code, in a cell that a learned potential had quenched. A defect's structure is a minimum from a search about one site. It needn't be the lowest there, nor its charge the stable one. The cell has one defect for about 100 O, and a uniform background cancels any charge. Its O are matched to the perfect film's by the least movement, which also names any vacant site, and a distance from the defect is from the nearest of that site and its H. r²SCAN and LAK are meta-GGAs, and HSE06 is a screened hybrid. A hyperfine coupling, as ESR or ENDOR sees it, is between the cell's one unpaired electron and a nucleus, with the atoms at rest, scalar relativity and no spin–orbit coupling. It has an isotropic (Fermi contact) part and a dipolar one, and its principal values include both. The core's polarisation is included for O, and left out for the metals. The nuclear g-factors are 5.586 for ¹H, −0.758 for ¹⁷O, 1.231 for ¹¹⁵In, 1.344 for ⁶⁹Ga and 0.350 for ⁶⁷Zn, from PySCF's table. An atom's spin is that within its own sphere, so the atoms' spins add up to less than one, and H's small sphere holds only about 37% of a neutral H atom's. The spread is the share of the atoms over which the spin lies, by the participation ratio of their spins' sizes. The pattern's standard deviation is that in field of all the ESR lines together, resolved splittings included, from the couplings of all the cell's In, Ga and H, taken as those isotopes, over all directions, at a g of 2 and in a much greater field. It isn't one line's width, and where one nucleus gives most of it, ESR may see separate lines. In, Ga and Zn count as bonded to O within 2.65, 2.35 and 2.5 Å, and to H within 2.45, 2.2 and 2.25, and H to O within 1.3.", "film's_making": "The film is modelled by 8 cubic, periodic and stoichiometric cells of 162 atoms, with no surface and no hydrogen of their own. A learned potential cooled each from a melt, at 30 K/ps from 1,900 to 700 K, at no pressure. Most compositions were cooled more slowly, but those like this one then tend to crystallise. r²SCAN relaxed the cells to zero pressure, though a cube keeps a shear stress of about 1 GPa, and aged them: it put a vacancy (neutral, and +2) or a proton at each O, or a hydride beside each metal atom, relaxed, undid that and relaxed again, and kept any form that was over 0.04 eV lower with no O–O or metal–metal bond. A wider search can still find lower ones. A sputtered or ALD film isn't made so, and its structure may differ.", "known_errors": "Such a form is almost never the stable one, and many sites have none. Of about 2,100, 99% lay over the mean of the two neighbouring charges in HSE06, and a neutral H atom by 1.7 to 3.2 eV. In eight small radicals in r²SCAN, each element's largest principal values were on average within 3% of those of PySCF with all electrons. In another, whose spin lies in a p orbital of O, r²SCAN's isotropic part there was 50% too large, and HSE06's 4%. At a Zn with spin in its d shell, the core's term that is left out can exceed the isotropic coupling. In six defects' cells in r²SCAN, four k-points moved the largest isotropic coupling by at most 3%, though in three the gap closed, so a larger cell, which wasn't tried, might not hold the electron so. LAK's and HSE06's values are at r²SCAN's structure, and would differ at their own. No second code has repeated a film.", "lab_check": "Against the largest principal values at ten nuclei, of interstitial Zn in ZnSe, H in CaF₂, muonium in MgO and the radicals ZnH, GaO and InO, HSE06's median miss was 5%, with eight within 30%, which passes our bars of 15% and three quarters. r²SCAN's was 5%, and LAK's 6%. But the only Ga and In among them, in GaO and InO, were 46 and 68% too small in HSE06, 30 and 44% in r²SCAN, and 10 and 12% in LAK. We found no measured coupling of a vacancy, or in a film.", "series": "Hyperfine couplings: oxygen vacancies in amorphous In–Ga–Zn oxide (In:Ga:Zn = 1:1:2)", "cell": {"name": "cell 8, site 133", "atoms_with_no_defect": "In18 Ga18 Zn36 O90", "side_Å": 12.73, "film's_density_g/cm³": 5.67}, "charge": "+1", "metals_about_the_vacant_site_in_the_perfect_film": "In2Zn2", "atoms_within_4_Å_of_the_defect_or_described_below,_by_their_numbers_in_this_cell,_xyz_in_Å": "the vacant site: 0.00 0.00 0.00; Zn 65: -1.01 -1.53 -0.21; In 8: -1.29 1.64 -0.61; O 102: 0.16 -2.15 1.21; In 13: 0.83 -0.21 -2.33; Zn 47: 0.91 -0.68 2.35; O 88: 0.71 2.75 -0.10; O 117: -0.98 0.89 -2.57; O 74: -0.60 -2.03 -2.14; O 112: 0.94 1.37 2.60; O 80: 2.00 -1.93 -1.57; O 73: -1.54 2.51 1.37; Ga 24: 0.27 2.81 1.69; O 78: 3.21 0.93 0.66; O 99: 1.99 1.56 -2.30; O 155: -2.85 -1.82 -0.53; Zn 43: 1.64 -3.04 0.10; Zn 52: 2.59 2.26 -0.65; O 93: -3.33 1.14 -0.28; O 81: -0.33 -0.71 3.87; In 9: -2.71 -2.39 -2.58", "electrons": "one more than O²⁻, OH⁻, H⁻ and H₂ need", "spin's_spread": {"r²SCAN": 0.081, "LAK": 0.08, "HSE06": 0.069}, "atom_with_the_most_spin_in_its_sphere": {"r²SCAN": "In 8", "LAK": "In 8", "HSE06": "In 8"}, "nuclei,_which_are_any_H_and_the_atoms_with_the_most_spin_or_contact_density": [{"nucleus": "¹¹⁵In of atom 8", "neighbours": "O at 2.12, 2.13, 2.17, 2.27 and 2.34 Å; nearest metal Ga at 3.02 Å", "from_the_defect_Å": 2.17, "in_the_perfect_film": "O at 2.12, 2.13, 2.15, 2.17, 2.32 and 2.36 Å; nearest metal Ga at 3.00 Å", "moved_from_there_Å": 0.09, "spin_in_s,_p_and_d": {"r²SCAN": "0.042 0.038 0.012", "LAK": "0.041 0.042 0.011", "HSE06": "0.050 0.040 0.012"}, "isotropic_coupling_MHz": {"r²SCAN": 1260, "LAK": 1192, "HSE06": 1399}, "principal_values_MHz": {"r²SCAN": [1211, 1213, 1357], "LAK": [1139, 1139, 1298], "HSE06": [1345, 1346, 1507]}}, {"nucleus": "⁶⁷Zn of atom 65", "neighbours": "O at 1.89, 1.94 and 2.02 Å; nearest metal In at 3.04 Å", "from_the_defect_Å": 1.84, "in_the_perfect_film": "O at 1.90, 1.97, 1.97 and 2.04 Å; nearest metal Zn at 2.96 Å", "moved_from_there_Å": 0.15, "spin_in_s,_p_and_d": {"r²SCAN": "0.029 0.034 0.014", "LAK": "0.029 0.036 0.014", "HSE06": "0.031 0.035 0.012"}, "isotropic_coupling_MHz": {"r²SCAN": 132, "LAK": 126, "HSE06": 133}, "principal_values_MHz": {"r²SCAN": [122, 127, 146], "LAK": [115, 120, 142], "HSE06": [124, 128, 148]}}, {"nucleus": "¹⁷O of atom 117", "neighbours_(and_how_many_O_each_metal_has)": "Ga at 1.86 Å (4 O), In at 2.12 Å (5 O), In at 2.13 Å (5 O)", "from_the_defect_Å": 2.89, "in_the_perfect_film": "Ga at 1.84 Å (4 O), In at 2.12 Å (6 O), In at 2.15 Å (6 O)", "moved_from_there_Å": 0.04, "spin_in_s,_p_and_d": {"r²SCAN": "0.009 0.062 0.000", "LAK": "0.009 0.064 0.000", "HSE06": "0.010 0.064 0.000"}, "isotropic_coupling_MHz": {"r²SCAN": -82, "LAK": -83, "HSE06": -89}, "principal_values_MHz": {"r²SCAN": [-69, -70, -107], "LAK": [-71, -71, -106], "HSE06": [-75, -76, -115]}}, {"nucleus": "¹⁷O of atom 102", "neighbours_(and_how_many_O_each_metal_has)": "Zn at 1.94 Å (3 O), Ga at 1.97 Å (4 O), Zn at 2.00 Å (4 O), Zn at 2.06 Å (4 O)", "from_the_defect_Å": 2.47, "in_the_perfect_film": "Ga at 1.88 Å (4 O), Zn at 1.97 Å (4 O), Zn at 1.99 Å (4 O), Zn at 2.13 Å (5 O)", "moved_from_there_Å": 0.25, "spin_in_s,_p_and_d": {"r²SCAN": "0.006 0.032 0.000", "LAK": "0.006 0.037 0.000", "HSE06": "0.006 0.029 0.000"}, "isotropic_coupling_MHz": {"r²SCAN": -52.1, "LAK": -53.0, "HSE06": -51.4}, "principal_values_MHz": {"r²SCAN": [-45.8, -46.0, -64.6], "LAK": [-46.3, -46.5, -66.1], "HSE06": [-45.3, -45.6, -63.3]}}, {"nucleus": "¹¹⁵In of atom 13", "neighbours": "O at 2.11, 2.12, 2.13, 2.21 and 2.32 Å; nearest metal Zn at 3.10 Å", "from_the_defect_Å": 2.49, "in_the_perfect_film": "O at 2.13, 2.15, 2.20, 2.21, 2.29 and 2.39 Å; nearest metal Zn at 3.07 Å", "moved_from_there_Å": 0.21, "spin_in_s,_p_and_d": {"r²SCAN": "0.013 0.008 0.005", "LAK": "0.012 0.008 0.006", "HSE06": "0.016 0.009 0.005"}, "isotropic_coupling_MHz": {"r²SCAN": 409, "LAK": 324, "HSE06": 439}, "principal_values_MHz": {"r²SCAN": [394, 396, 436], "LAK": [308, 311, 355], "HSE06": [423, 425, 470]}}, {"nucleus": "¹¹⁵In of atom 9", "neighbours": "O at 2.10, 2.11, 2.13, 2.16 and 2.18 Å; nearest metal Zn at 3.04 Å", "from_the_defect_Å": 4.44, "in_the_perfect_film": "O at 2.10, 2.12, 2.14, 2.14 and 2.17 Å; nearest metal Zn at 3.01 Å", "moved_from_there_Å": 0.02, "spin_in_s,_p_and_d": {"r²SCAN": "0.002 0.000 0.000", "LAK": "0.002 0.000 0.000", "HSE06": "0.003 0.000 0.000"}, "isotropic_coupling_MHz": {"r²SCAN": 70.7, "LAK": 54.0, "HSE06": 69.4}, "principal_values_MHz": {"r²SCAN": [69.5, 69.7, 72.8], "LAK": [52.8, 53.0, 56.0], "HSE06": [68.1, 68.4, 71.6]}}], "ESR_pattern's_standard_deviation_mT": {"whole": {"r²SCAN": 136.5, "LAK": 127.2, "HSE06": 151.0}, "without_the_nucleus_that_adds_most": {"r²SCAN": 43.1, "LAK": 34.2, "HSE06": 46.0}}, "run_times": ["r²SCAN single point with spin, and hyperfine couplings, in VASP (161 atoms): 2,402 s on 16 vCPUs (AMD EPYC).", "LAK single point with spin, and hyperfine couplings, in VASP (161 atoms): 1,892 s on 16 vCPUs (AMD EPYC).", "HSE06 single point with spin, and hyperfine couplings, in VASP (161 atoms): 2,566 s on 32 vCPUs (Intel Xeon)."]}